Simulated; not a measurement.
{"formula": "Na4Ge2Se5", "space_group": "P-1", "property": "surface energy and band edges", "of": {"face": "(1 0 0)", "termination": "half a plane of Na, with Se at 0.38 Å and Na at 0.57 Å beneath it as cut"}, "method": {"name": "r²SCAN+rVV10 on a slab, with HSE06 for the band edges that are marked so", "program": "dft", "known_error": "In our tests on ten faces, ionisation energies were on average 0.4 eV off in HSE06 and 0.8 in r²SCAN, and up to 1.1 and 1.7 too low (MgO), and seven faces' affinities 0.3 and 0.4 eV off on average, and up to 0.9 and 1.2; the surface energy is untested."}, "notes": ["The band edges are the crystal's own, and leave out the face's states in the gap.", "The cut leaves half of one plane on each side, and a face that ends in a whole plane can have very different values.", "The cut breaks 15.9 Na–Se (2.96 to 3.11 Å) bonds per nm², for the two new faces together.", "The slab is bare and stoichiometric. A learned potential (PET-OMat) chose its cut and starting positions, from which r²SCAN+rVV10 relaxed it, with its middle held. A reconstruction may have been missed.", "The remaining notes are on the crystal's structure and ground state.", "The gap in r²SCAN+rVV10 is typically 20 to 30% too narrow, by our tests."], "caution": "Some of these results are doubtful; see the notes after them.", "values": {"surface_energy_J_per_m2": 0.35, "ionisation_energy_eV": 5.05, "electron_affinity_eV": 2.84, "ionisation_energy_hse06_eV": 5.32, "electron_affinity_hse06_eV": 2.61, "gap_at_face_eV": 2.02, "filled_surface_states_above_valence_top_eV": 0.2, "tensile_surface_stress_averaged_over_directions_N_per_m": 0.0, "outer_atoms_move_out_from_slab_middle_A": {"Na": -0.44}}, "structure": {"cell": {"a": 7.017, "b": 8.034, "c": 10.609, "alpha": 73.48, "beta": 70.9, "gamma": 81.74}, "sites": [["Na", "1a", 0, 0, 0], ["Na", "1h", 0.5, 0.5, 0.5], ["Na", "2i", 0.0858, 0.4803, 0.3148], ["Na", "2i", 0.2045, 0.9998, 0.5923], ["Na", "2i", 0.2728, 0.493, 0.8967], ["Ge", "2i", 0.382, 0.1577, 0.1671], ["Ge", "2i", 0.4258, 0.8428, 0.2299], ["Se", "2i", 0.057, 0.245, 0.1539], ["Se", "2i", 0.1623, 0.7485, 0.43], ["Se", "2i", 0.2558, 0.2463, 0.7451], ["Se", "2i", 0.3555, 0.742, 0.0521], ["Se", "2i", 0.4609, 0.2541, 0.33]], "relaxed_in": "r²SCAN+rVV10", "starting_structure": "a calculated one from the Materials Project", "slab": {"atoms": 132, "thickness_A": 19.9, "surface_cell": {"a": 10.61, "b": 16.07, "gamma": 106.5}}}, "ground_state": {"method": "r²SCAN+rVV10", "program": "dft", "energy_above_hull_meV_per_atom": 0, "magnetic_order": "none"}, "notes_on_the_results": {"notes": ["Another cut of this face, which the learned potential puts about as low or lower, wasn't calculated to the end or failed a check."]}, "run_times": {"this_property": ["The learned potential PET-OMat, first guess at the structure, which DFT may not use (22 atoms): 8 s on 4 vCPUs (AMD EPYC).", "The learned potential PET-OMat, screening and relaxations of candidate slabs, 4 runs: from 88 s (at most 128 atoms, 1 face) to 12 min (at most 128 atoms, 18 faces) on 16 vCPUs, summing to 19 min.", "r²SCAN+rVV10 single point, 19 runs: from 6 s (22 atoms, 24 k-points) to 3.6 min (66 atoms, 42 k-points, cell with vacuum) on 16 vCPUs, summing to 28 min.", "r²SCAN+rVV10 relaxation in a fixed cell, 8 runs (cell with vacuum): from 70 s (132 atoms, 2 k-points, 6 steps) to 6.8 min (132 atoms, 4 k-points, 7 steps) on 16 vCPUs, summing to 25 min.", "r²SCAN+rVV10 single point with band energies, 6 runs: from 13 s (22 atoms, 24 k-points, bands at 1 k-point) to 12 min (132 atoms, 6 k-points, bands at 14 k-points, cell with vacuum) on 16 vCPUs, summing to 28 min.", "HSE06 single point with band energies (22 atoms, 24 k-points, bands at 6 k-points): 38 s on 32 vCPUs (Intel Xeon).", "HSE06 single point, 3 runs (88 atoms, cell with vacuum): from 1.9 min (1 k-point) to 9.1 min (2 k-points) on 16 vCPUs, summing to 14 min.", "Together these used 31 vCPU-hours.", "These runs were for 5 cuts of its faces together."]}}